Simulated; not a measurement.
{"formula": "Ag4(SO4)Te", "space_group": "P2_13", "property": "surface energy and band edges", "of": {"face": "(1 0 0)", "termination": "2 O, with Ag at 0.12 Å beneath it as cut"}, "method": {"name": "r²SCAN on a slab, with HSE06 for the band edges that are marked so", "program": "dft", "known_error": "In our tests on ten faces, ionisation energies were on average 0.4 eV off in HSE06 and 0.8 in r²SCAN, and up to 1.1 and 1.7 too low (MgO), and seven faces' affinities 0.3 and 0.4 eV off on average, and up to 0.9 and 1.2; the surface energy is untested."}, "notes": ["The band edges are the crystal's own, and leave out the face's states in the gap.", "The slab is bare and stoichiometric. A learned potential (PET-OMat) chose its cut and starting positions, from which r²SCAN relaxed it, with its middle held. A reconstruction may have been missed.", "The values leave out spin–orbit coupling.", "The remaining notes are on the crystal's structure and ground state.", "A crystal with this formula and space group has been made, but this one began from another, predicted structure, and needn't have the same arrangement of atoms.", "r²SCAN puts Cu's and Ag's filled d levels too high, so such a compound's gap is typically 0.8 to 1.5 eV too narrow, and can close."], "caution": "Some of these results are doubtful; see the notes after them.", "values": {"surface_energy_J_per_m2": 0.33, "ionisation_energy_eV": 6.39, "electron_affinity_eV": 5.13, "ionisation_energy_hse06_eV": 6.86, "electron_affinity_hse06_eV": 5.04, "gap_at_face_eV": 1.08, "filled_surface_states_above_valence_top_eV": 0.18, "tensile_surface_stress_averaged_over_directions_N_per_m": 0.4, "outer_atoms_move_out_from_slab_middle_A": {"O": {"least": -0.19, "greatest": 0.28}}}, "structure": {"cell": {"a": 8.741}, "sites": [["Ag", "4a", 0.2593, 0.2593, 0.2593], ["Ag", "12b", 0.0418, 0.6524, 0.2756], ["Te", "4a", 0.5709, 0.5709, 0.5709], ["S", "4a", 0.8763, 0.8763, 0.8763], ["O", "4a", 0.9731, 0.9731, 0.9731], ["O", "12b", 0.0299, 0.2627, 0.7106]], "relaxed_in": "r²SCAN", "starting_structure": "a calculated one from the Open Quantum Materials Database", "slab": {"atoms": 120, "thickness_A": 26.2, "surface_cell": {"a": 8.74, "b": 8.74, "gamma": 90.0}}}, "ground_state": {"method": "r²SCAN", "program": "dft", "energy_above_hull_meV_per_atom": 0, "magnetic_order": "none"}, "notes_on_the_results": {"notes": ["Relaxing moves Ag atoms by up to 1.9 Å, so the values are of a face that has rearranged, and may no longer end as it was cut.", "The cut breaks 7.9 Ag–O (2.39 to 2.70 Å) and 5.2 Ag–Te (2.83 Å) bonds per nm², besides 7.9 Ag–Ag (2.81 to 2.95 Å) contacts, for the two new faces together."]}, "run_times": {"this_property": ["The learned potential PET-OMat, first guess at the structure, which DFT may not use (40 atoms): 18 s on 4 vCPUs (AMD EPYC).", "The learned potential PET-OMat, screening and relaxations of candidate slabs, 4 runs: from 3.3 min (at most 128 atoms, 1 face) to 7.7 min (at most 128 atoms, 6 faces) on 16 vCPUs, summing to 21 min.", "r²SCAN relaxation in a fixed cell, 9 runs (4 k-points, cell with vacuum): from 42 s (80 atoms, 8 steps) to 2.7 min (120 atoms, 8 steps) on 16 vCPUs, summing to 15 min.", "r²SCAN single point, 15 runs: from 18 s (80 atoms, 4 k-points, cell with vacuum) to 15 min (160 atoms, 25 k-points, cell with vacuum) on 16 vCPUs, summing to 35 min.", "r²SCAN single point, 3 runs (40 atoms): from 14 s (3×3×3 k-mesh) to 29 s (20 k-points) on 4 vCPUs (AMD EPYC), summing to 69 s.", "r²SCAN single point with band energies, 4 runs (cell with vacuum): from 3.1 min to 6.8 min (both of those: 120 atoms, 9 k-points, bands at 16 k-points) on 16 vCPUs, summing to 21 min.", "r²SCAN single point with band energies (40 atoms, 3×3×3 k-mesh, bands at 1 k-point): 13 s on 4 vCPUs (AMD EPYC).", "HSE06 single point with band energies (40 atoms, 3×3×3 k-mesh, bands at 1 k-point): 34 s on 32 vCPUs (AMD EPYC).", "HSE06 single point (80 atoms, 4 k-points, cell with vacuum): 1.9 min on 16 vCPUs (AMD EPYC).", "Together these used 26 vCPU-hours.", "These runs were for 6 cuts of its faces together."]}}